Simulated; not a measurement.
{"formula": "NiPd3As8", "space_group": "R-3", "property": "optical response and colour of a metal", "method": {"name": "r²SCAN", "program": "dft", "known_error": "In our tests on 21 metals, its reflectance near 633 nm missed the measured one by 4 percentage points in the median, but by 19 to 28 in copper, TiN and AuAl₂, and in an earlier test by 38 in VN."}, "notes": ["The spectrum is that of independent particles, without local fields or spin–orbit coupling. The free electrons' damping isn't calculated, but taken as 0.1 eV. The transitions between bands are smeared by 0.1 eV, and their lifetimes, which would smooth peaks and dips, are left out.", "A reflectance is a flat surface's at normal incidence, and the colour is that of its mirror reflection in daylight. They and ε are means over polarisations. The film is free-standing and has that mean ε, and the sunlight is AM1.5G. The sphere is far smaller than the wavelength, and a value for a range is a mean over photon energy.", "The lowest plasmon is taken as the first energy at which ε₁ rises through zero with an ε₂ under 2, or under 5 if that zero is sharp. The strongest peak of energy loss can lie far higher. Over 8 eV ε₁ often grazes zero, so the plasmon can be many eV wide, and another zero could have counted. Its energy hasn't been tested against measurement."], "structure": {"cell": {"a": 8.425, "c": 10.34}, "sites": [["Ni", "3a", 0, 0, 0], ["Pd", "9e", 0.5, 0, 0], ["As", "6c", 0, 0, 0.3841], ["As", "18f", 0.0112, 0.2484, 0.8758]], "relaxed_in": "r²SCAN", "starting_structure": "a guess, made by putting other elements into another crystal's structure, and relaxing or resizing it with learned potentials"}, "values": {"unscreened_plasma_energy_of_free_electrons_eV": 2.19, "polarisation_of_plasmon_and_onset": "none, as they are those of the mean ε", "lowest_plasmon_eV": 19.83, "interband_onset_eV": null, "reflectance_percent": {"450 nm": 60, "550 nm": 59, "633 nm": 57, "650 nm": 57}, "permittivity_at_633_nm": {"ε1": 12, "ε2": 32}, "interband_ε2": {"0.5 eV": 17, "0.75 eV": 33, "1 eV": 28, "1.25 eV": 32, "1.5 eV": 32, "2 eV": 33, "3 eV": 27, "5 eV": 8.8}, "colour_CIELAB": {"L*": 81, "a*": 0, "b*": -1, "C*": 1}, "sunlight_absorbed_by_an_opaque_piece_percent": 42, "daylight_through_a_10_nm_film_percent": 13, "width_of_hyperbolic_range_eV": 0.0, "absorption_of_a_small_sphere_in_water_um2_per_um3": {"400 to 700 nm": 8.3, "700 to 1350 nm": 2.7}, "mean_interband_ε2_from_800_to_2500_nm": 30}, "ground_state": {"method": "r²SCAN", "program": "dft", "energy_above_hull_meV_per_atom": 12, "magnetic_order": "none"}, "notes_on_the_results": {"notes": ["The mean ε₁ first rises through zero at 0.30 eV, but with an ε₂ of 26 that is too damped to count as a plasmon. The lowest zero that is sharp, or has little loss, is the plasmon at 19.83 eV.", "Up to 8 eV, the mean ε₂ of the transitions between bands has a local peak of 34 at 1.7 eV. It is already over 1 at 0.3 eV, the lowest energy that is looked at, so no onset is given. A clear window, in which it stays under 1 just above the plasmon, is looked for only where the plasmon lies under 5 eV.", "The absorption of a small sphere of it in water has no strong, clear peak between 0.5 and 5 eV, but rises to 61 μm² per μm³ by 5 eV. The sphere's plasmon needs ε₁ near −3.5 and a small ε₂.", "From 2.70 eV to 2.80 eV, ε₁ is negative for one polarisation and positive for another. But to count as hyperbolic it has to be larger in size than ε₂ in both, and no such range is 0.05 eV wide. Within that stretch it comes nearest at 2.75 eV, where ε is −1.3 + 29i across c and 1.6 + 30i along c."]}, "run_times": {"this_property": ["r²SCAN single point with independent-particle optics (12 atoms, 250 k-points, 183 bands, k·p interpolation between the k-points): 2.4 min on 4 vCPUs (AMD EPYC)."]}}